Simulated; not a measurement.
{"formula": "SrGa2O4", "space_group": "P2_1/c", "property": "cell", "units": {"volume": "Å³ per atom", "a": "Å", "b": "Å", "c": "Å", "β": "degrees"}, "notes": ["A calculated cell leaves out zero-point and thermal expansion, unless its method names them.", "The starting structure is a calculated one from the Materials Project, with 56 atoms in the primitive cell.", "A method without structure_from relaxed the crystal itself. Its time sums all of its runs on this crystal, with any search of magnetic orders. A method with structure_from starts from that ground state, whose runs its time leaves out, and so does one with relaxed_again_from, which then relaxes the crystal by its own method. Runs on elements and free atoms, which many crystals share, are mostly left out too. Machines differ, so like runs' times can differ severalfold. K-points are counted before symmetry."], "calculated": {"the local density approximation": [{"method": "LDA", "program": "dft", "values": {"volume": 13.7, "a": 8.232, "b": 8.852, "c": 10.554, "β": 93.98}, "vCPU_hours": 0.53, "longest_run": "LDA single point with band energies (56 atoms, 12 k-points, bands at 59 k-points): 30 s on 16 vCPUs (AMD EPYC)"}], "GGAs": [{"method": "BLYP", "program": "dft", "values": {"volume": 15.4, "a": 8.567, "b": 9.216, "c": 10.951, "β": 94.21}, "vCPU_hours": 0.6, "longest_run": "BLYP single point with band energies (56 atoms, 12 k-points, bands at 59 k-points): 54 s on 16 vCPUs (AMD EPYC)"}, {"method": "PBE", "program": "dft", "values": {"volume": 14.9, "a": 8.479, "b": 9.112, "c": 10.827, "β": 94.07}, "vCPU_hours": 0.4, "longest_run": "PBE single point with band energies (56 atoms, 12 k-points, bands at 59 k-points): 26 s on 16 vCPUs (AMD EPYC)"}, {"method": "PBEsol", "program": "dft", "values": {"volume": 14.24, "a": 8.351, "b": 8.969, "c": 10.675, "β": 94}, "vCPU_hours": 0.42, "longest_run": "PBEsol single point with band energies (56 atoms, 12 k-points, bands at 59 k-points): 31 s on 16 vCPUs (AMD EPYC)"}, {"method": "revPBE", "program": "dft", "values": {"volume": 15.34, "a": 8.582, "b": 9.199, "c": 10.91, "β": 94.12}, "vCPU_hours": 0.78, "longest_run": "revPBE single point with band energies (56 atoms, 12 k-points, bands at 59 k-points): 1.8 min on 16 vCPUs (AMD EPYC)"}, {"method": "RPBE", "program": "dft", "values": {"volume": 15.49, "a": 8.613, "b": 9.23, "c": 10.941, "β": 94.14}, "vCPU_hours": 0.55, "longest_run": "RPBE single point with band energies (56 atoms, 12 k-points, bands at 59 k-points): 45 s on 16 vCPUs (AMD EPYC)"}], "GGAs with dispersion forces": [{"method": "PBE+D3", "program": "dft", "values": {"volume": 14.51, "a": 8.376, "b": 9.035, "c": 10.767, "β": 94.04}, "vCPU_hours": 0.38, "longest_run": "PBE+D3 single point with band energies (56 atoms, 12 k-points, bands at 59 k-points): 30 s on 16 vCPUs (AMD EPYC)"}, {"method": "revPBE+D3", "program": "dft", "values": {"volume": 14.57, "a": 8.377, "b": 9.05, "c": 10.792, "β": 94.03}, "vCPU_hours": 0.58, "longest_run": "revPBE+D3 single point with band energies (56 atoms, 12 k-points, bands at 59 k-points): 52 s on 16 vCPUs (AMD EPYC)"}], "meta-GGAs": [{"method": "r²SCAN", "program": "dft", "values": {"volume": 14.35, "a": 8.387, "b": 8.99, "c": 10.687, "β": 93.98}, "vCPU_hours": 0.46, "longest_run": "r²SCAN single point with band energies (56 atoms, 12 k-points, bands at 59 k-points): 34 s on 16 vCPUs (AMD EPYC)"}, {"method": "r²SCAN+D3", "program": "dft", "values": {"volume": 14.18, "a": 8.34, "b": 8.955, "c": 10.661, "β": 93.96}, "vCPU_hours": 0.6, "longest_run": "r²SCAN+D3 single point with band energies (56 atoms, 12 k-points, bands at 59 k-points): 55 s on 16 vCPUs (AMD EPYC)"}, {"method": "r²SCAN+D4", "program": "dft", "values": {"volume": 14.2, "a": 8.342, "b": 8.959, "c": 10.665, "β": 93.97}, "vCPU_hours": 0.63, "longest_run": "r²SCAN+D4 single point with band energies (56 atoms, 12 k-points, bands at 59 k-points): 43 s on 16 vCPUs (AMD EPYC)"}, {"method": "r²SCAN+rVV10", "program": "dft", "values": {"volume": 14.15, "a": 8.333, "b": 8.949, "c": 10.654, "β": 93.93}, "vCPU_hours": 0.58, "longest_run": "r²SCAN+rVV10 single point (56 atoms, 12 k-points, spin-polarised): 35 s on 16 vCPUs (Intel Xeon)"}], "hybrid functionals": [{"method": "B3LYP", "program": "dft", "values": {"volume": 14.89, "a": 8.479, "b": 9.112, "c": 10.823, "β": 94.21}, "vCPU_hours": 1.2, "longest_run": "r²SCAN single point (56 atoms, 4 k-points): 35 s on 4 vCPUs (Intel Xeon)"}, {"method": "HSE06", "program": "dft", "values": {"volume": 14.47, "a": 8.406, "b": 9.019, "c": 10.718, "β": 94.13}, "vCPU_hours": 1.1, "longest_run": "r²SCAN single point (56 atoms, 54 k-points): 39 s on 16 vCPUs (AMD EPYC)"}, {"method": "HSE06+D3", "program": "dft", "values": {"volume": 14.01, "a": 8.28, "b": 8.924, "c": 10.646, "β": 94.14}, "vCPU_hours": 1.4, "longest_run": "HSE06+D3 relaxation (56 atoms, 4 k-points, 5 steps): 43 s on 32 vCPUs (AMD EPYC)"}, {"method": "HSEsol", "program": "dft", "values": {"volume": 14.03, "a": 8.318, "b": 8.922, "c": 10.612, "β": 94.11}, "vCPU_hours": 5.5, "longest_run": "HSEsol relaxation (56 atoms, 4 k-points, 5 steps): 6.2 min on 32 vCPUs (AMD EPYC)"}, {"method": "PBE0", "program": "dft", "values": {"volume": 14.46, "a": 8.404, "b": 9.015, "c": 10.714, "β": 94.12}, "vCPU_hours": 1.2, "longest_run": "PBE0 relaxation (56 atoms, 4 k-points, 5 steps): 40 s on 32 vCPUs (AMD EPYC)"}, {"method": "r²SCAN0", "program": "dft", "values": {"volume": 14.16, "a": 8.35, "b": 8.948, "c": 10.638, "β": 94.04}, "vCPU_hours": 1.6, "longest_run": "r²SCAN single point with band energies (56 atoms, 12 k-points, bands at 59 k-points): 99 s on 16 vCPUs (AMD EPYC)"}, {"method": "r²SCANh", "program": "dft", "values": {"volume": 14.27, "a": 8.371, "b": 8.973, "c": 10.666, "β": 94.01}, "vCPU_hours": 1.6, "longest_run": "r²SCAN single point with band energies (56 atoms, 12 k-points, bands at 59 k-points): 1.7 min on 16 vCPUs (AMD EPYC)"}]}}